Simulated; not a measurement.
{"formula": "AuPaCl6", "space_group": "P-1", "property": "effective masses", "method": {"name": "r²SCAN+rVV10 without spin–orbit coupling or phonons, as the bare bands' conductivity masses, averaged over each edge's carriers at 300 K", "program": "The DFT code and BoltzTraP2 26.3.1"}, "notes": ["A carrier's mass is the harmonic mean over directions.", "The distance to the next band is the least at one k-point, among the states within 0.1 eV of the edge.", "A density-of-states mass gives the effective density of states at 300 K, and can lie under the conductivity mass where a band isn't parabolic.", "Values are capped at 50 mₑ. A heavier mass is only rough, and the interpolation's noise can make it far too light.", "In reality an actinide's 5f bands are much changed by spin–orbit coupling and by correlation, which are left out, so the figures for any edge that is made of them are only a rough guide.", "Coordinates of k are in the reciprocal axes of the conventional cell.", "The remaining notes are on the crystal's structure and ground state.", "Few compounds of Pa have been made, so a missing competing phase is likelier than usual.", "Where empty 5f levels set the gap, that in r²SCAN+rVV10 can be far narrower than a hybrid functional's, and we haven't tested it against measurement.", "With spin–orbit coupling a gap in r²SCAN+rVV10 is usually too narrow, so it needn't be nearer the real one than the gap without."], "caution": "Some of these results are doubtful; see the notes after them.", "values": {"electron_mass_mₑ": "over 50", "electron_masses_by_direction_mₑ": {"at 3° from [1−10]": 38, "at 2° from [110]": "over 50", "at 2° from the normal to the ab plane": "over 50"}, "electron_density_of_states_mass_mₑ": 25, "effective_density_of_conduction_states_at_300_K_per_cm3": 3.2e+21, "conduction_bottom_at": "zone-boundary point k = (0.5, 0.5, 0.5)", "distance_to_the_next_conduction_band_eV": 0.2, "hole_mass_mₑ": 3.5, "hole_masses_by_direction_mₑ": {"at 3° from [1−10]": 1.4, "at 7° from [111]": 11, "at 25° from [01−1]": 22}, "hole_density_of_states_mass_mₑ": 6.3, "effective_density_of_valence_states_at_300_K_per_cm3": 3.9e+20, "valence_top_at": "zone-boundary point k = (0.5, 0.5, 0.5)", "distance_to_the_next_valence_band_eV": 0.31}, "structure": {"cell": {"a": 6.275, "b": 6.549, "c": 6.328, "alpha": 69.75, "beta": 79.59, "gamma": 67.22}, "sites": [["Au", "1a", 0, 0, 0], ["Pa", "1e", 0.5, 0.5, 0], ["Cl", "2i", 0.1672, 0.4182, 0.2557], ["Cl", "2i", 0.2231, 0.8776, 0.7067], ["Cl", "2i", 0.5285, 0.7341, 0.2292]], "relaxed_in": "r²SCAN+rVV10", "starting_structure": "a calculated one from the Alexandria database"}, "ground_state": {"method": "r²SCAN+rVV10", "program": "dft", "energy_above_hull_meV_per_atom": 24, "magnetic_order": "none"}, "notes_on_the_results": {"notes": ["Electrons, whose edge lies at the zone-boundary point k = (0.5, 0.5, 0.5): 37.7 mₑ at 3° from [1−10], 170 at 2° from [110] and 960 at 2° from the normal to the ab plane, with a harmonic mean of 90. Their density-of-states mass, with all bands and valleys, is 25.1 mₑ. At the edge's own wavevector, the next band lies 0.25 eV higher. Among the states within 0.1 eV of the edge, that vertical distance falls to about 0.20 eV.", "The remaining notes are on the crystal's structure and ground state.", "The crystal's relaxation moved far from the starting structure."], "on_the_method": {"known_error": "We have no test on bands as narrow as its electrons' and holes', whose masses depend strongly on the functional, and whose real carriers often hop as small polarons."}}, "run_times": {"this_property": ["r²SCAN+rVV10 single point with band energies, 5 runs (8 atoms, 48 k-points): from 9 s (bands at 263 k-points) to 15 s (bands at 320 k-points) on 16 vCPUs, summing to 58 s.", "BoltzTraP2, band interpolation and Boltzmann transport (8 atoms, 6 bands, 654 irreducible k-points): 11 s on 4 vCPUs (Intel Xeon).", "Together these used 16 vCPU-minutes."]}}